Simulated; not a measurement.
{"formula": "Ba8PdAs2", "space_group": "C2/m", "property": "a calculation that gave no result", "of": {"calculation": "the spins' linear response", "settings": {"transition": "Curie", "functional": "r2SCAN"}}, "method": {"name": "the spins' linear response, for the crystal as relaxed in r²SCAN", "program": "dft"}, "notes": ["The remaining notes are on the crystal's structure and ground state.", "r²SCAN can give a metal moments that are too large, or that the real one lacks, and can choose the wrong order."], "structure": {"cell": {"a": 13.959, "b": 9.974, "c": 8.136, "beta": 107.74}, "sites": [["Ba", "4i", 0.1346, 0, 0.7447], ["Ba", "4i", 0.4346, 0, 0.2611], ["Ba", "8j", 0.1519, 0.2105, 0.2459], ["Pd", "2a", 0, 0, 0], ["As", "4i", 0.3045, 0, 0.5314]], "relaxed_in": "r²SCAN", "starting_structure": "a calculated one from the Alexandria database"}, "ground_state": {"method": "r²SCAN", "program": "dft", "energy_above_hull_meV_per_atom": 70, "magnetic_order": "ferromagnetic", "kind_of_order_is_decided_in_this_method": false}, "notes_on_the_results": {"notes": ["The calculation in r²SCAN gave no ordering temperature. The response couldn't be completed, as happens where a moment dies on the finer mesh or the state is unstable, so there are no values."]}, "run_times": {"this_calculation": ["r²SCAN single point (11 atoms, 30 k-points, spin-polarised, light settings): 25 s on 4 vCPUs (AMD EPYC).", "r²SCAN single point with exchange couplings, stopped by an error (11 atoms, 175 k-points, spin-polarised): 13 min on 16 vCPUs (AMD EPYC).", "Together these used 3.4 vCPU-hours."]}}